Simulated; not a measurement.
{"formula": "Ag3SeF", "space_group": "P2_1/c", "property": "relaxed structure and formation energy", "method": {"name": "r²SCAN", "program": "dft", "known_error": "On compounds other than oxides and halides in our tests, it missed measured formation enthalpies by 0.06 eV per atom and volumes by 1.6% on average. Its competing phases and elements may have used any of our builds. Put on one zero, their energies agreed within 0.13 meV per atom in nine of ten, but about one magnetic run in fifty ended in another state."}, "notes": ["The hull is built from a list of measured and predicted phases of these elements, in the same method. Most of those were relaxed by a learned potential and then loosely by DFT, which in a few left the potential's cell as it was.", "In our tests the cohesive energies of 22 transition metals missed by 0.4 eV per atom on average, and a compound carries its elements' errors in proportion.", "A label such as Ag1 counts that element's sites, in the structure's order.", "The formation energy is relative to fcc Ag, trigonal Se and F₂ molecules.", "r²SCAN puts Cu's and Ag's filled d levels too high, so such a compound's gap is typically 0.6 to 1.1 eV too narrow, and can close."], "caution": "Some of these results are doubtful; see the notes after them.", "structure": {"cell": {"a": 7.549, "b": 5.416, "c": 9.714, "beta": 115.87}, "sites": [["Ag", "4e", 0.0139, 0.0583, 0.3115], ["Ag", "4e", 0.2042, 0.6303, 0.5174], ["Ag", "4e", 0.3802, 0.1856, 0.8539], ["Se", "4e", 0.3272, 0.6864, 0.82], ["F", "4e", 0.1498, 0.2183, 0.5672]], "relaxed_in": "r²SCAN", "before_relaxation": {"source": "a calculated one from the Alexandria database", "space_group": "P2_1/c", "cell": {"a": 8.236, "b": 5.662, "c": 9.961, "beta": 123.31}, "sites": [["Ag", "4e", 0.0212, 0.058, 0.3188], ["Ag", "4e", 0.2122, 0.63, 0.5321], ["Ag", "4e", 0.3726, 0.1786, 0.8721], ["Se", "4e", 0.306, 0.6871, 0.8364], ["F", "4e", 0.1623, 0.2331, 0.5832]]}}, "values": {"formation_energy_eV_per_atom": -0.577, "energy_above_hull_meV_per_atom": 0, "cohesive_energy_eV_per_atom": 2.98, "band_gap_eV": 0.23, "gap_is_direct": false, "least_direct_gap_eV": 0.32, "density_g_per_cm3": 7.83, "volume_Å3_per_atom": 17.87, "magnetic_order": "none", "dimensions_of_bonding": 3, "is_polar": false, "nearest_neighbours_Å": {"Ag–F": 2.36, "Ag–Se": 2.66}, "neighbours": {"Ag1": "2 F at 2.40 and 2.54 Å, 2 Se at 2.68 and 2.70 Å and 6 Ag at 2.91 to 3.00 Å", "Ag2": "2 F at 2.36 and 2.56 Å, 2 Se at 2.66 and 2.69 Å and 4 Ag at 2.84 to 3.01 Å", "Ag3": "1 F at 2.57 Å, 4 Se at 2.73 to 3.32 Å and 5 Ag at 2.84 to 3.30 Å [1 more F at 3.28 Å]", "Se": "8 Ag at 2.66 to 3.32 Å", "F": "5 Ag at 2.36 to 2.57 Å"}, "lowest_mixture_of_other_formulas": [{"formula": "Ag2Se", "space_group": "P2_12_12_1", "share_of_atoms": 0.4, "formation_energy_eV_per_atom": -0.132, "structure_is_from": "the Materials Project"}, {"formula": "Ag3SeF2", "space_group": "Immm", "share_of_atoms": 0.4, "formation_energy_eV_per_atom": -0.848, "structure_is_from": "Alexandria"}, {"formula": "Ag2F", "space_group": "P-3m1", "share_of_atoms": 0.2, "formation_energy_eV_per_atom": -0.847, "structure_is_from": "the Materials Project"}], "energy_above_that_mixture_meV_per_atom": -15}, "notes_on_the_results": {"notes": ["DFT reaches this structure both by itself and after a learned potential has taken the relaxation's first steps. No distortion of lower symmetry was looked for, except any that an order of spins or orbitals brings, so the crystal may be unstable against one.", "With a gap as narrow as this crystal's, r²SCAN can put the wrong valley lowest, as it does in Ge.", "Through its 2 Se and 2 F, Ag1 shares edges with 4 Ag, and corners with 14 Ag (Ag–Se/F–Ag 66 to 152°). Through its 2 Se and 2 F, Ag2 shares edges with 5 Ag, and corners with 12 Ag (Ag–Se/F–Ag 66 to 156°). Through its 4 Se and 1 F, Ag3 shares edges with 7 Ag, and corners with 18 Ag (Ag–Se/F–Ag 66 to 164°).", "Another structure of this formula, one from OQMD in space group P2_1/c too, lies 4 meV per atom above the crystal, which counts as a tie, and its volume is about 8% larger.", "No moments survive from a start with parallel spins.", "The band gap is indirect, from a point near k = (0.02, 0.28, 0.01) to Γ. The least direct gap lies at Γ. Here k is in the reciprocal axes of the conventional cell."]}, "run_times": {"relaxation_and_ground_state": ["The learned potential PET-MAD, first guess at the structure, which DFT may not use (20 atoms): 15 s on 4 vCPUs (Intel Xeon).", "r²SCAN single point, 4 runs (20 atoms): from 9 s (36 k-points, light settings) to 26 s (36 k-points, spin-polarised) on 4 vCPUs (AMD EPYC), summing to 78 s.", "r²SCAN single point, 3 runs (20 atoms): from 11 s (120 k-points) to 19 s (128 k-points) on 16 vCPUs (AMD EPYC), summing to 42 s.", "r²SCAN relaxation, 3 runs (20 atoms): from 8 s (36 k-points, 2 steps) to 27 s (60 k-points, 9 steps) on 16 vCPUs (AMD EPYC), summing to 56 s.", "r²SCAN single point with band energies, 3 runs (20 atoms, 72 k-points): from 14 s (bands at 20 k-points) to 20 s (bands at 130 k-points) on 16 vCPUs, summing to 49 s.", "Together these used 45 vCPU-minutes."]}}